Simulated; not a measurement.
{"formula": "Ba2Pd5Au12", "space_group": "R-3m", "property": "orbital make-up of the electronic states", "method": {"name": "r²SCAN, with Löwdin's projections of the states", "program": "our DFT code", "known_error": "In our tests on 61 crystals, our DFT code and VASP agreed within 0.05 eV on a centre and 1 point on a share nine times in ten, but another choice of orbitals often changes a share by 10 to 60% of itself, and typically moves a centre by 0.1 eV, or by 0.3 for an early metal's d and 0.7 for a metal's p."}, "notes": ["Our DFT code projects the states on free atoms' orbitals, made orthogonal by Löwdin's method, and our own script averages over energy, so counts and shares are approximate.", "A shell's centre is the mean energy of the middle 80% of its filled states, over all its element's atoms, and its marks are the means around their 10% and 90% points. Its count includes its share of the bonds, so a formally empty shell has one too.", "Energies are from the Fermi level, and states are counted down to −12 eV, or −17 for Ba 5p. A shell may have gaps between its marks, so its centre is a mean and needn't be a level. Weight in a distant band can pull a mark far out, and the centre too.", "Densities of states are of both spins, and are converged to about 5%, except beside narrow peaks and in dips. Those at the Fermi level are averaged over about 0.1 eV, so beside a steep edge they take in its tail.", "The empty d shell of Ba is projected on for the shares, and not for the counts.", "The d shell of Ba is wide enough to take in part of the neighbours' states, so its weight at the Fermi level can be too high.", "These states are calculated without spin–orbit coupling, which would split Au 5d and Ba 5p."], "caution": "Some of these results are doubtful; see the notes after them.", "structure": {"cell": {"a": 9.629, "c": 13.86}, "sites": [["Ba", "6c", 0, 0, 0.3355], ["Pd", "6c", 0, 0, 0.0985], ["Pd", "9d", 0.5, 0, 0.5], ["Au", "18f", 0.2972, 0, 0], ["Au", "18h", 0.1642, 0.8358, 0.1793]], "relaxed_in": "r²SCAN", "starting_structure": "a calculated one from the Alexandria database"}, "values": {"filled_shells": {"Ba 5p": {"electrons_per_atom": 6.0, "centre_eV": -13.36, "lower_mark_eV": -13.4, "upper_mark_eV": -12.6}, "Pd 4d": {"electrons_per_atom": 9.5, "centre_eV": -2.17, "lower_mark_eV": -4.8, "upper_mark_eV": -0.8}, "Au 5d": {"electrons_per_atom": 9.8, "centre_eV": -4.22, "lower_mark_eV": -5.9, "upper_mark_eV": -2.2}}, "states_at_the_fermi_level_per_eV_per_atom": 0.29, "mean_states_per_eV_per_atom_in_ranges_from_the_fermi_level": {"−1.5 to 0 eV": 0.87, "−0.3 to 0 eV": 0.35, "0 to 0.3 eV": 0.29, "0 to 1.5 eV": 0.3}, "shares_at_the_fermi_level_percent": {"Pd 4d": 30, "Au 5d": 16, "Ba 5d": 8, "the rest": 46}, "states_at_the_fermi_level_per_eV_per_atom_of_its_element": {"Ba 5d": 0.23, "Pd 4d": 0.33, "Au 5d": 0.072}}, "ground_state": {"method": "r²SCAN", "program": "our DFT code", "energy_above_hull_meV_per_atom": 3, "magnetic_order": "none"}, "notes_on_the_results": {"notes": ["Within 1.5 eV of the Fermi level the density of states, per eV and atom and averaged over about 0.1 eV, is highest (1.41) at the lower end of that range. Within 1.5 eV of the Fermi level it is lowest (0.21) at +1.00 eV.", "The rest of the states lies in shells that aren't named, such as most elements' outer s, or in no orbital, as between the atoms. At the Fermi level it is so large that the named shells are a poor description. Most metals' empty p shells aren't projected on, so their neighbours' counts and shares take in part of that weight."]}, "run_times": {"this_property": ["Our DFT code, r²SCAN single point with density of states, 2 runs (19 atoms, 5×5×5 k-mesh, 9×9×9 k-mesh for the density of states): 56 to 64 s each on 16 vCPUs (Intel Xeon).", "Of these, the runs added for the analysis of the shells (methods run: r²SCAN) used 15 vCPU-minutes.", "Of these, the runs added for the analysis of the Fermi level (methods run: r²SCAN) used 17 vCPU-minutes.", "A calculation may also rest on runs that weren't added for it."]}}